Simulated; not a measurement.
{"formula": "Ba2(CN2)BrCl", "space_group": "Cm", "property": "Bader charges", "method": {"name": "r²SCAN+rVV10, with Bader's analysis of the density", "program": "our DFT code", "known_error": "In our tests on over 100 crystals, our DFT code's and VASP's mean charges of an element differed by 0.01 e in the median, and by about 0.3 e at most, in perchlorates, where our DFT code's match a calculation with all the electrons."}, "notes": ["A Bader charge is not an oxidation state: in a salt it's usually smaller, and in an alloy it also counts how the atoms share the space.", "Our own script averages the atoms' charges, and gives any maximum of the density on a bond between two like atoms of a non-metal or metalloid to those atoms.", "The remaining notes are on the crystal's structure and ground state.", "The gap in r²SCAN+rVV10 is typically 20 to 30% too narrow, by our tests."], "values": {"mean_charges_e": {"Ba": 1.59, "C": 1.68, "N": -1.63, "Br": -0.78, "Cl": -0.82}, "mean_basin_volumes_Å3": {"Ba": 26.6, "C": 7.3, "N": 19.2, "Br": 39.2, "Cl": 35.2}}, "structure": {"cell": {"a": 10.203, "b": 4.607, "c": 7.613, "beta": 96.79}, "sites": [["Ba", "2a", 0, 0, 0], ["Ba", "2a", 0.3536, 0, 0.5566], ["C", "2a", 0.6765, 0, 0.7773], ["N", "2a", 0.5654, 0, 0.8257], ["N", "2a", 0.7877, 0, 0.7294], ["Br", "2a", 0.3091, 0, 0.1257], ["Cl", "2a", 0.042, 0, 0.4321]], "relaxed_in": "r²SCAN+rVV10", "starting_structure": "a calculated one from the Open Quantum Materials Database"}, "ground_state": {"method": "r²SCAN+rVV10", "program": "our DFT code", "energy_above_hull_meV_per_atom": 11, "magnetic_order": "none"}, "notes_on_the_results": {"notes": ["The basins leave out 2% of the cell, where the density is under 0.001 electrons per bohr³."]}, "run_times": {"this_property": ["Our DFT code, r²SCAN+rVV10 single point with Bader charges (7 atoms, 240 k-points): 46 s on 4 vCPUs (Intel Xeon)."]}}